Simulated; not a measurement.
{"series": "A free film of monoclinic (P2₁/c) Hf0.5Zr0.5O2 with (-111) faces, 5 layers of cations thick, at its crystal's own lattice, with both faces ended alike", "what_changes": "the ending", "about": "These values are gathered from the members' own records, and the series may have further members that aren't given here. A pair of members is compared in the methods that have both. The methods disagree on it if two put it in opposite orders, each by more than any stated margin, and it's otherwise too close to tell if one is within that margin. Signs are counted likewise. A percentage is null where the mean size is within the margin. Agreement between methods doesn't show that they're right.", "quantities": [{"quantity": "the film's gap, in eV", "methods_and_checks": [{"for": ["bare"], "about": "Single points, in VASP unless another code is named, on r²SCAN+rVV10 structures that the learned potential PET-MAD searched, at 0 K with static nuclei. One-shot HSE06 is HSE06's energy and levels on r²SCAN+rVV10's orbitals, without self-consistency. The crystals' ionisation energies in HSE06, one-shot or self-consistent, against 9 from photoemission on oxides and GaN: 7% off on average (our mark is 10%), and 3 are too large in size; the changes between them are 71% off (mark 50%), and 24 of 27 go the right way. This missed our marks. A search with twice the effort, from another seed, found a lower form, by over 0.02 J/m², in 0 of 40 bare films that keep their phase. The largest gain was 0.00 J/m², or 0% of their mean surface energy. The records give the forms so found, but a film with no such start may have missed as much. One-shot gaps are wider than self-consistent ones by 10% in TiO2, 32% in CeO2, and within 5% of them in our other compounds that had both."}, {"for": ["1 × (H2O taken up) on each face", "2 × (H2O taken up) on each face", "3 × (H2O taken up) on each face", "4 × (H2O taken up) on each face", "5 × (H2O taken up) on each face", "6 × (H2O taken up) on each face", "1 × (HF taken up) on each face", "4 × (HF taken up) on each face", "1 × (HCl taken up) on each face", "3 × (HCl taken up) on each face", "1 × (NH3 taken up) on each face", "3 × (NH3 taken up) on each face", "2 × (O replaced by NH) on each face", "4 × (O replaced by NH) on each face"], "about": "Single points, in VASP unless another code is named, on r²SCAN+rVV10 structures that the learned potential PET-MAD searched, at 0 K with static nuclei. One-shot HSE06 is HSE06's energy and levels on r²SCAN+rVV10's orbitals, without self-consistency. The crystals' ionisation energies in HSE06, one-shot or self-consistent, against 9 from photoemission on oxides and GaN: 7% off on average (our mark is 10%), and 3 are too large in size; the changes between them are 71% off (mark 50%), and 24 of 27 go the right way. This missed our marks. A search with twice the effort, from another seed, found a lower form, by over 0.02 J/m², in 3 of 34 films with an ending or moved ions that keep their phase. The largest gain was 0.09 J/m², or 8% of their mean surface energy. The records give the forms so found, but a film with no such start may have missed as much. With hydrogen on the faces, the levels depend on which of several nearly tied arrangements is lowest. In 33 of our first 94 watered films with several forms, those within 0.1 eV of each other differed by over 0.5 eV in the vacuum's step, and by up to 1.9 eV, or 30% of an ionisation energy. One-shot gaps are wider than self-consistent ones by 10% in TiO2, 32% in CeO2, and within 5% of them in our other compounds that had both."}, {"for": ["1 × (O replaced by 2 F) on each face", "2 × (O replaced by 2 F) on each face", "4 × (O replaced by 2 F) on each face", "1 × (O replaced by 2 Cl) on each face", "1 × (3 O replaced by 2 N) on each face", "1 × (O added as a peroxide) on each face", "4 × (O added as a peroxide) on each face"], "about": "Single points, in VASP unless another code is named, on r²SCAN+rVV10 structures that the learned potential PET-MAD searched, at 0 K with static nuclei. One-shot HSE06 is HSE06's energy and levels on r²SCAN+rVV10's orbitals, without self-consistency. The crystals' ionisation energies in HSE06, one-shot or self-consistent, against 9 from photoemission on oxides and GaN: 7% off on average (our mark is 10%), and 3 are too large in size; the changes between them are 71% off (mark 50%), and 24 of 27 go the right way. This missed our marks. A search with twice the effort, from another seed, found a lower form, by over 0.02 J/m², in 3 of 34 films with an ending or moved ions that keep their phase. The largest gain was 0.09 J/m², or 8% of their mean surface energy. The records give the forms so found, but a film with no such start may have missed as much. One-shot gaps are wider than self-consistent ones by 10% in TiO2, 32% in CeO2, and within 5% of them in our other compounds that had both."}], "members": [{"member": "bare", "r²SCAN+rVV10": 3.98, "one-shot HSE06": 5.18}, {"member": "1 × (H2O taken up) on each face", "r²SCAN+rVV10": 4.33, "one-shot HSE06": 5.53}, {"member": "2 × (H2O taken up) on each face", "r²SCAN+rVV10": 4.34, "one-shot HSE06": 5.53}, {"member": "3 × (H2O taken up) on each face", "r²SCAN+rVV10": 4.36, "one-shot HSE06": 5.54}, {"member": "4 × (H2O taken up) on each face", "note": "Some of its molecules are on no cation, and its levels depend on how those are turned, so they aren't compared."}, {"member": "5 × (H2O taken up) on each face", "note": "Some of its molecules are on no cation, and its levels depend on how those are turned, so they aren't compared."}, {"member": "6 × (H2O taken up) on each face", "note": "Some of its molecules are on no cation, and its levels depend on how those are turned, so they aren't compared."}, {"member": "1 × (HF taken up) on each face", "r²SCAN+rVV10": 4.42, "one-shot HSE06": 5.61}, {"member": "4 × (HF taken up) on each face", "r²SCAN+rVV10": 4.39, "one-shot HSE06": 5.58}, {"member": "1 × (HCl taken up) on each face", "r²SCAN+rVV10": 4.2, "one-shot HSE06": 5.35}, {"member": "3 × (HCl taken up) on each face", "r²SCAN+rVV10": 3.65, "one-shot HSE06": 4.76}, {"member": "1 × (NH3 taken up) on each face", "r²SCAN+rVV10": 4.16, "one-shot HSE06": 5.36}, {"member": "3 × (NH3 taken up) on each face", "r²SCAN+rVV10": 3.73, "one-shot HSE06": 4.41}, {"member": "1 × (O replaced by 2 F) on each face", "r²SCAN+rVV10": 4.41, "one-shot HSE06": 5.59}, {"member": "2 × (O replaced by 2 F) on each face", "r²SCAN+rVV10": 4.34, "one-shot HSE06": 5.54}, {"member": "4 × (O replaced by 2 F) on each face", "r²SCAN+rVV10": 4.41, "one-shot HSE06": 5.61}, {"member": "1 × (O replaced by 2 Cl) on each face", "r²SCAN+rVV10": 3.85, "one-shot HSE06": 4.99}, {"member": "2 × (O replaced by NH) on each face", "r²SCAN+rVV10": 3.8, "one-shot HSE06": 4.87}, {"member": "4 × (O replaced by NH) on each face", "r²SCAN+rVV10": 3.79, "one-shot HSE06": 4.58}, {"member": "1 × (3 O replaced by 2 N) on each face", "r²SCAN+rVV10": 2.87, "one-shot HSE06": 3.69}, {"member": "1 × (O added as a peroxide) on each face", "r²SCAN+rVV10": 4.08, "one-shot HSE06": 5.41}, {"member": "4 × (O added as a peroxide) on each face", "r²SCAN+rVV10": 2.85, "one-shot HSE06": 4.41}], "agreement": {"margin": 0.05, "one-shot HSE06 against r²SCAN+rVV10": {"on_each_member's_sign": {"agree": 19, "disagree": 0}, "on_each_pair's_order": {"agree": 143, "disagree": 3, "too_close_to_tell": 25}, "mean_difference": 1.14, "mean_absolute_difference_as_percent_of_the_mean_size": 28.4, "mean_absolute_difference_in_changes_between_members_as_percent_of_their_mean_size": 38.5}}}, {"quantity": "the crystal's ionisation energy through the film's faces, as their mean, in eV", "methods_and_checks": [{"for": ["bare"], "about": "Single points, in VASP unless another code is named, on r²SCAN+rVV10 structures that the learned potential PET-MAD searched, at 0 K with static nuclei. One-shot HSE06 is HSE06's energy and levels on r²SCAN+rVV10's orbitals, without self-consistency. The crystals' ionisation energies in HSE06, one-shot or self-consistent, against 9 from photoemission on oxides and GaN: 7% off on average (our mark is 10%), and 3 are too large in size; the changes between them are 71% off (mark 50%), and 24 of 27 go the right way. This missed our marks. A search with twice the effort, from another seed, found a lower form, by over 0.02 J/m², in 0 of 40 bare films that keep their phase. The largest gain was 0.00 J/m², or 0% of their mean surface energy. The records give the forms so found, but a film with no such start may have missed as much. One-shot gaps are wider than self-consistent ones by 10% in TiO2, 32% in CeO2, and within 5% of them in our other compounds that had both."}, {"for": ["1 × (H2O taken up) on each face", "2 × (H2O taken up) on each face", "3 × (H2O taken up) on each face", "4 × (H2O taken up) on each face", "5 × (H2O taken up) on each face", "6 × (H2O taken up) on each face", "1 × (HF taken up) on each face", "4 × (HF taken up) on each face", "1 × (HCl taken up) on each face", "3 × (HCl taken up) on each face", "1 × (NH3 taken up) on each face", "3 × (NH3 taken up) on each face", "2 × (O replaced by NH) on each face", "4 × (O replaced by NH) on each face"], "about": "Single points, in VASP unless another code is named, on r²SCAN+rVV10 structures that the learned potential PET-MAD searched, at 0 K with static nuclei. One-shot HSE06 is HSE06's energy and levels on r²SCAN+rVV10's orbitals, without self-consistency. The crystals' ionisation energies in HSE06, one-shot or self-consistent, against 9 from photoemission on oxides and GaN: 7% off on average (our mark is 10%), and 3 are too large in size; the changes between them are 71% off (mark 50%), and 24 of 27 go the right way. This missed our marks. A search with twice the effort, from another seed, found a lower form, by over 0.02 J/m², in 3 of 34 films with an ending or moved ions that keep their phase. The largest gain was 0.09 J/m², or 8% of their mean surface energy. The records give the forms so found, but a film with no such start may have missed as much. With hydrogen on the faces, the levels depend on which of several nearly tied arrangements is lowest. In 33 of our first 94 watered films with several forms, those within 0.1 eV of each other differed by over 0.5 eV in the vacuum's step, and by up to 1.9 eV, or 30% of an ionisation energy. One-shot gaps are wider than self-consistent ones by 10% in TiO2, 32% in CeO2, and within 5% of them in our other compounds that had both."}, {"for": ["1 × (O replaced by 2 F) on each face", "2 × (O replaced by 2 F) on each face", "4 × (O replaced by 2 F) on each face", "1 × (O replaced by 2 Cl) on each face", "1 × (3 O replaced by 2 N) on each face", "1 × (O added as a peroxide) on each face", "4 × (O added as a peroxide) on each face"], "about": "Single points, in VASP unless another code is named, on r²SCAN+rVV10 structures that the learned potential PET-MAD searched, at 0 K with static nuclei. One-shot HSE06 is HSE06's energy and levels on r²SCAN+rVV10's orbitals, without self-consistency. The crystals' ionisation energies in HSE06, one-shot or self-consistent, against 9 from photoemission on oxides and GaN: 7% off on average (our mark is 10%), and 3 are too large in size; the changes between them are 71% off (mark 50%), and 24 of 27 go the right way. This missed our marks. A search with twice the effort, from another seed, found a lower form, by over 0.02 J/m², in 3 of 34 films with an ending or moved ions that keep their phase. The largest gain was 0.09 J/m², or 8% of their mean surface energy. The records give the forms so found, but a film with no such start may have missed as much. One-shot gaps are wider than self-consistent ones by 10% in TiO2, 32% in CeO2, and within 5% of them in our other compounds that had both."}], "members": [{"member": "bare", "r²SCAN+rVV10": 7.21, "one-shot HSE06": 7.94}, {"member": "1 × (H2O taken up) on each face", "r²SCAN+rVV10": 6.73, "one-shot HSE06": 7.46}, {"member": "2 × (H2O taken up) on each face", "r²SCAN+rVV10": 6.57, "one-shot HSE06": 7.3}, {"member": "3 × (H2O taken up) on each face", "r²SCAN+rVV10": 6.14, "one-shot HSE06": 6.87}, {"member": "4 × (H2O taken up) on each face", "note": "Some of its molecules are on no cation, and its levels depend on how those are turned, so they aren't compared."}, {"member": "5 × (H2O taken up) on each face", "note": "Some of its molecules are on no cation, and its levels depend on how those are turned, so they aren't compared."}, {"member": "6 × (H2O taken up) on each face", "note": "Some of its molecules are on no cation, and its levels depend on how those are turned, so they aren't compared."}, {"member": "1 × (HF taken up) on each face", "r²SCAN+rVV10": 6.79, "one-shot HSE06": 7.52}, {"member": "4 × (HF taken up) on each face", "r²SCAN+rVV10": 6.71, "one-shot HSE06": 7.44}, {"member": "1 × (HCl taken up) on each face", "r²SCAN+rVV10": 7.37, "one-shot HSE06": 8.1}, {"member": "3 × (HCl taken up) on each face", "r²SCAN+rVV10": 8.74, "one-shot HSE06": 9.47}, {"member": "1 × (NH3 taken up) on each face", "r²SCAN+rVV10": 5.68, "one-shot HSE06": 6.41}, {"member": "3 × (NH3 taken up) on each face", "r²SCAN+rVV10": 4.55, "one-shot HSE06": 5.28}, {"member": "1 × (O replaced by 2 F) on each face", "r²SCAN+rVV10": 7.37, "one-shot HSE06": 8.1}, {"member": "2 × (O replaced by 2 F) on each face", "r²SCAN+rVV10": 8.71, "one-shot HSE06": 9.44}, {"member": "4 × (O replaced by 2 F) on each face", "r²SCAN+rVV10": 9.59, "one-shot HSE06": 10.32}, {"member": "1 × (O replaced by 2 Cl) on each face", "r²SCAN+rVV10": 8.05, "one-shot HSE06": 8.78}, {"member": "2 × (O replaced by NH) on each face", "r²SCAN+rVV10": 6.09, "one-shot HSE06": 6.82}, {"member": "4 × (O replaced by NH) on each face", "r²SCAN+rVV10": 4.97, "one-shot HSE06": 5.7}, {"member": "1 × (3 O replaced by 2 N) on each face", "r²SCAN+rVV10": 6.35, "one-shot HSE06": 7.08}, {"member": "1 × (O added as a peroxide) on each face", "r²SCAN+rVV10": 7.41, "one-shot HSE06": 8.14}, {"member": "4 × (O added as a peroxide) on each face", "r²SCAN+rVV10": 8.87, "one-shot HSE06": 9.6}], "agreement": {"margin": 0.05, "one-shot HSE06 against r²SCAN+rVV10": {"on_each_member's_sign": {"agree": 19, "disagree": 0}, "on_each_pair's_order": {"agree": 165, "disagree": 0, "too_close_to_tell": 6}, "mean_difference": 0.73, "mean_absolute_difference_as_percent_of_the_mean_size": 10.4, "mean_absolute_difference_in_changes_between_members_as_percent_of_their_mean_size": 0.0}}}, {"quantity": "the mean surface stress, in N/m", "methods_and_checks": [{"for": ["bare"], "about": "Single points, in VASP unless another code is named, on r²SCAN+rVV10 structures that the learned potential PET-MAD searched, at 0 K with static nuclei. One-shot HSE06 is HSE06's energy and levels on r²SCAN+rVV10's orbitals, without self-consistency. It hasn't been checked against measurements. A search with twice the effort, from another seed, found a lower form, by over 0.02 J/m², in 0 of 40 bare films that keep their phase. The largest gain was 0.00 J/m², or 0% of their mean surface energy. The records give the forms so found, but a film with no such start may have missed as much."}, {"for": ["1 × (H2O taken up) on each face", "2 × (H2O taken up) on each face", "3 × (H2O taken up) on each face", "4 × (H2O taken up) on each face", "5 × (H2O taken up) on each face", "6 × (H2O taken up) on each face", "1 × (HF taken up) on each face", "4 × (HF taken up) on each face", "1 × (HCl taken up) on each face", "3 × (HCl taken up) on each face", "1 × (NH3 taken up) on each face", "3 × (NH3 taken up) on each face", "1 × (O replaced by 2 F) on each face", "2 × (O replaced by 2 F) on each face", "4 × (O replaced by 2 F) on each face", "1 × (O replaced by 2 Cl) on each face", "2 × (O replaced by NH) on each face", "4 × (O replaced by NH) on each face", "1 × (3 O replaced by 2 N) on each face", "1 × (O added as a peroxide) on each face", "4 × (O added as a peroxide) on each face"], "about": "Single points, in VASP unless another code is named, on r²SCAN+rVV10 structures that the learned potential PET-MAD searched, at 0 K with static nuclei. One-shot HSE06 is HSE06's energy and levels on r²SCAN+rVV10's orbitals, without self-consistency. It hasn't been checked against measurements. A search with twice the effort, from another seed, found a lower form, by over 0.02 J/m², in 3 of 34 films with an ending or moved ions that keep their phase. The largest gain was 0.09 J/m², or 8% of their mean surface energy. The records give the forms so found, but a film with no such start may have missed as much."}], "members": [{"member": "bare", "r²SCAN+rVV10": 3.01}, {"member": "1 × (H2O taken up) on each face", "r²SCAN+rVV10": 2.6}, {"member": "2 × (H2O taken up) on each face", "r²SCAN+rVV10": 1.97}, {"member": "3 × (H2O taken up) on each face", "r²SCAN+rVV10": 1.12}, {"member": "4 × (H2O taken up) on each face", "note": "Some of its molecules are on no cation, and its levels depend on how those are turned, so they aren't compared.", "r²SCAN+rVV10": 1.46}, {"member": "5 × (H2O taken up) on each face", "note": "Some of its molecules are on no cation, and its levels depend on how those are turned, so they aren't compared.", "r²SCAN+rVV10": 1.11}, {"member": "6 × (H2O taken up) on each face", "note": "Some of its molecules are on no cation, and its levels depend on how those are turned, so they aren't compared.", "r²SCAN+rVV10": 1.34}, {"member": "1 × (HF taken up) on each face", "r²SCAN+rVV10": 3.09}, {"member": "4 × (HF taken up) on each face", "r²SCAN+rVV10": -0.46}, {"member": "1 × (HCl taken up) on each face", "r²SCAN+rVV10": 2.45}, {"member": "3 × (HCl taken up) on each face", "r²SCAN+rVV10": -2.85}, {"member": "1 × (NH3 taken up) on each face", "r²SCAN+rVV10": 3.22}, {"member": "3 × (NH3 taken up) on each face", "r²SCAN+rVV10": 0.62}, {"member": "1 × (O replaced by 2 F) on each face", "r²SCAN+rVV10": 3.15}, {"member": "2 × (O replaced by 2 F) on each face", "r²SCAN+rVV10": -0.28}, {"member": "4 × (O replaced by 2 F) on each face", "r²SCAN+rVV10": -0.86}, {"member": "1 × (O replaced by 2 Cl) on each face", "r²SCAN+rVV10": 1.23}, {"member": "2 × (O replaced by NH) on each face", "r²SCAN+rVV10": 2.82}, {"member": "4 × (O replaced by NH) on each face", "r²SCAN+rVV10": 1.69}, {"member": "1 × (3 O replaced by 2 N) on each face", "r²SCAN+rVV10": 3.09}, {"member": "1 × (O added as a peroxide) on each face", "r²SCAN+rVV10": 1.36}, {"member": "4 × (O added as a peroxide) on each face", "r²SCAN+rVV10": -1.89}]}, {"quantity": "the mean surface energy of its two faces, against free H2O at 0 K, in J/m²", "methods_and_checks": ["Single points, in VASP unless another code is named, on r²SCAN+rVV10 structures that the learned potential PET-MAD searched, at 0 K with static nuclei. One-shot HSE06 is HSE06's energy and levels on r²SCAN+rVV10's orbitals, without self-consistency. r²SCAN+rVV10's adsorption energies of water, with no vibrations, against 10 heats measured on oxides' powders: 39% off on average (our mark is 25%), and 10 are too large in size; the changes between them are 59% off (mark 50%), and 26 of 33 go the right way. This missed our marks. r²SCAN+rVV10's adsorption energies of water and ammonia, with no vibrations, against 6 from thermal desorption off single faces of TiO2 and MgO: 24% off on average (our mark is 25%), and 5 are too large in size; the changes between them are 40% off (mark 50%), and 6 of 6 go the right way. This met our marks. r²SCAN+rVV10's surface energies with water, against 7 measured on powders: 62% off on average (our mark is 25%), and 0 are too large in size; the changes between them are 92% off (mark 50%), and 13 of 17 go the right way. This missed our marks. A search with twice the effort, from another seed, found a lower form, by over 0.02 J/m², in 3 of 34 films with an ending or moved ions that keep their phase. The largest gain was 0.09 J/m², or 8% of their mean surface energy. The records give the forms so found, but a film with no such start may have missed as much."], "members": [{"member": "1 × (H2O taken up) on each face", "r²SCAN+rVV10": 0.826, "r²SCAN": 0.652, "PBEsol": 0.609, "LDA": 0.679, "one-shot HSE06": 0.612}, {"member": "2 × (H2O taken up) on each face", "r²SCAN+rVV10": 0.336, "r²SCAN": 0.211, "PBEsol": 0.169, "LDA": 0.115, "one-shot HSE06": 0.222}, {"member": "3 × (H2O taken up) on each face", "r²SCAN+rVV10": -0.072, "r²SCAN": -0.142, "PBEsol": -0.197, "LDA": -0.393, "one-shot HSE06": -0.066}, {"member": "4 × (H2O taken up) on each face", "note": "Some of its molecules are on no cation, and its levels depend on how those are turned, so they aren't compared.", "r²SCAN+rVV10": -0.398, "r²SCAN": -0.424, "PBEsol": -0.513, "LDA": -0.832, "one-shot HSE06": -0.299}, {"member": "5 × (H2O taken up) on each face", "note": "Some of its molecules are on no cation, and its levels depend on how those are turned, so they aren't compared.", "r²SCAN+rVV10": -0.701, "r²SCAN": -0.685, "PBEsol": -0.816, "LDA": -1.267, "one-shot HSE06": -0.516}, {"member": "6 × (H2O taken up) on each face", "note": "Some of its molecules are on no cation, and its levels depend on how those are turned, so they aren't compared.", "r²SCAN+rVV10": -0.961, "r²SCAN": -0.903, "PBEsol": -1.032, "LDA": -1.589, "one-shot HSE06": -0.68}], "agreement": {"margin": 0.02, "all methods": {"on_each_member's_sign": {"agree": 6, "disagree": 0}, "on_each_pair's_order": {"agree": 15, "disagree": 0}}, "r²SCAN against r²SCAN+rVV10": {"on_each_member's_sign": {"agree": 6, "disagree": 0}, "on_each_pair's_order": {"agree": 15, "disagree": 0}, "mean_difference": -0.0535, "mean_absolute_difference_as_percent_of_the_mean_size": 14.2, "mean_absolute_difference_in_changes_between_members_as_percent_of_their_mean_size": 13.2}, "PBEsol against r²SCAN+rVV10": {"on_each_member's_sign": {"agree": 6, "disagree": 0}, "on_each_pair's_order": {"agree": 15, "disagree": 0}, "mean_difference": -0.135, "mean_absolute_difference_as_percent_of_the_mean_size": 24.6, "mean_absolute_difference_in_changes_between_members_as_percent_of_their_mean_size": 7.2}, "LDA against r²SCAN+rVV10": {"on_each_member's_sign": {"agree": 6, "disagree": 0}, "on_each_pair's_order": {"agree": 15, "disagree": 0}, "mean_difference": -0.386, "mean_absolute_difference_as_percent_of_the_mean_size": 70.3, "mean_absolute_difference_in_changes_between_members_as_percent_of_their_mean_size": 28.7}, "one-shot HSE06 against r²SCAN+rVV10": {"on_each_member's_sign": {"agree": 6, "disagree": 0}, "on_each_pair's_order": {"agree": 15, "disagree": 0}, "mean_difference": 0.0405, "mean_absolute_difference_as_percent_of_the_mean_size": 27.3, "mean_absolute_difference_in_changes_between_members_as_percent_of_their_mean_size": 28.0}}}, {"quantity": "the film's energy over the compound's usual crystal, against free H2O at 0 K, in meV per cation", "methods_and_checks": ["Single points, in VASP unless another code is named, on r²SCAN+rVV10 structures that the learned potential PET-MAD searched, at 0 K with static nuclei. One-shot HSE06 is HSE06's energy and levels on r²SCAN+rVV10's orbitals, without self-consistency. r²SCAN+rVV10's adsorption energies of water, with no vibrations, against 10 heats measured on oxides' powders: 39% off on average (our mark is 25%), and 10 are too large in size; the changes between them are 59% off (mark 50%), and 26 of 33 go the right way. This missed our marks. r²SCAN+rVV10's adsorption energies of water and ammonia, with no vibrations, against 6 from thermal desorption off single faces of TiO2 and MgO: 24% off on average (our mark is 25%), and 5 are too large in size; the changes between them are 40% off (mark 50%), and 6 of 6 go the right way. This met our marks. r²SCAN+rVV10's surface energies with water, against 7 measured on powders: 62% off on average (our mark is 25%), and 0 are too large in size; the changes between them are 92% off (mark 50%), and 13 of 17 go the right way. This missed our marks. A search with twice the effort, from another seed, found a lower form, by over 0.02 J/m², in 3 of 34 films with an ending or moved ions that keep their phase. The largest gain was 0.09 J/m², or 8% of their mean surface energy. The records give the forms so found, but a film with no such start may have missed as much."], "members": [{"member": "1 × (H2O taken up) on each face", "r²SCAN+rVV10": 226.8, "r²SCAN": 178.9, "PBEsol": 167.1, "LDA": 186.4, "one-shot HSE06": 167.9}, {"member": "2 × (H2O taken up) on each face", "r²SCAN+rVV10": 92.3, "r²SCAN": 58.0, "PBEsol": 46.3, "LDA": 31.5, "one-shot HSE06": 60.8}, {"member": "3 × (H2O taken up) on each face", "r²SCAN+rVV10": -19.9, "r²SCAN": -38.8, "PBEsol": -54.1, "LDA": -107.8, "one-shot HSE06": -18.0}, {"member": "4 × (H2O taken up) on each face", "note": "Some of its molecules are on no cation, and its levels depend on how those are turned, so they aren't compared.", "r²SCAN+rVV10": -109.1, "r²SCAN": -116.4, "PBEsol": -140.9, "LDA": -228.4, "one-shot HSE06": -82.1}, {"member": "5 × (H2O taken up) on each face", "note": "Some of its molecules are on no cation, and its levels depend on how those are turned, so they aren't compared.", "r²SCAN+rVV10": -192.3, "r²SCAN": -188.1, "PBEsol": -224.0, "LDA": -347.6, "one-shot HSE06": -141.6}, {"member": "6 × (H2O taken up) on each face", "note": "Some of its molecules are on no cation, and its levels depend on how those are turned, so they aren't compared.", "r²SCAN+rVV10": -263.6, "r²SCAN": -247.9, "PBEsol": -283.3, "LDA": -436.1, "one-shot HSE06": -186.5}], "agreement": {"margin": 3.0, "all methods": {"on_each_member's_sign": {"agree": 6, "disagree": 0}, "on_each_pair's_order": {"agree": 15, "disagree": 0}}, "r²SCAN against r²SCAN+rVV10": {"on_each_member's_sign": {"agree": 6, "disagree": 0}, "on_each_pair's_order": {"agree": 15, "disagree": 0}, "mean_difference": -14.7, "mean_absolute_difference_as_percent_of_the_mean_size": 14.2, "mean_absolute_difference_in_changes_between_members_as_percent_of_their_mean_size": 13.1}, "PBEsol against r²SCAN+rVV10": {"on_each_member's_sign": {"agree": 6, "disagree": 0}, "on_each_pair's_order": {"agree": 15, "disagree": 0}, "mean_difference": -37.2, "mean_absolute_difference_as_percent_of_the_mean_size": 24.7, "mean_absolute_difference_in_changes_between_members_as_percent_of_their_mean_size": 7.2}, "LDA against r²SCAN+rVV10": {"on_each_member's_sign": {"agree": 6, "disagree": 0}, "on_each_pair's_order": {"agree": 15, "disagree": 0}, "mean_difference": -106.0, "mean_absolute_difference_as_percent_of_the_mean_size": 70.4, "mean_absolute_difference_in_changes_between_members_as_percent_of_their_mean_size": 28.7}, "one-shot HSE06 against r²SCAN+rVV10": {"on_each_member's_sign": {"agree": 6, "disagree": 0}, "on_each_pair's_order": {"agree": 15, "disagree": 0}, "mean_difference": 11.1, "mean_absolute_difference_as_percent_of_the_mean_size": 27.3, "mean_absolute_difference_in_changes_between_members_as_percent_of_their_mean_size": 28.0}}}, {"quantity": "the energy of the change from the bare film, against free H2O at 0 K, in eV for each (H2O taken up)", "methods_and_checks": ["Single points, in VASP unless another code is named, on r²SCAN+rVV10 structures that the learned potential PET-MAD searched, at 0 K with static nuclei. One-shot HSE06 is HSE06's energy and levels on r²SCAN+rVV10's orbitals, without self-consistency. r²SCAN+rVV10's adsorption energies of water, with no vibrations, against 10 heats measured on oxides' powders: 39% off on average (our mark is 25%), and 10 are too large in size; the changes between them are 59% off (mark 50%), and 26 of 33 go the right way. This missed our marks. r²SCAN+rVV10's adsorption energies of water and ammonia, with no vibrations, against 6 from thermal desorption off single faces of TiO2 and MgO: 24% off on average (our mark is 25%), and 5 are too large in size; the changes between them are 40% off (mark 50%), and 6 of 6 go the right way. This met our marks. r²SCAN+rVV10's surface energies with water, against 7 measured on powders: 62% off on average (our mark is 25%), and 0 are too large in size; the changes between them are 92% off (mark 50%), and 13 of 17 go the right way. This missed our marks. A search with twice the effort, from another seed, found a lower form, by over 0.02 J/m², in 3 of 34 films with an ending or moved ions that keep their phase. The largest gain was 0.09 J/m², or 8% of their mean surface energy. The records give the forms so found, but a film with no such start may have missed as much."], "members": [{"member": "1 × (H2O taken up) on each face", "r²SCAN+rVV10": -1.653, "r²SCAN": -1.494, "PBEsol": -1.421, "LDA": -1.818, "one-shot HSE06": -1.29}, {"member": "2 × (H2O taken up) on each face", "r²SCAN+rVV10": -1.499, "r²SCAN": -1.351, "PBEsol": -1.315, "LDA": -1.683, "one-shot HSE06": -1.181}, {"member": "3 × (H2O taken up) on each face", "r²SCAN+rVV10": -1.373, "r²SCAN": -1.224, "PBEsol": -1.211, "LDA": -1.586, "one-shot HSE06": -1.05}, {"member": "4 × (H2O taken up) on each face", "note": "Some of its molecules are on no cation, and its levels depend on how those are turned, so they aren't compared.", "r²SCAN+rVV10": -1.253, "r²SCAN": -1.112, "PBEsol": -1.125, "LDA": -1.492, "one-shot HSE06": -0.948}, {"member": "5 × (H2O taken up) on each face", "note": "Some of its molecules are on no cation, and its levels depend on how those are turned, so they aren't compared.", "r²SCAN+rVV10": -1.169, "r²SCAN": -1.033, "PBEsol": -1.066, "LDA": -1.432, "one-shot HSE06": -0.877}, {"member": "6 × (H2O taken up) on each face", "note": "Some of its molecules are on no cation, and its levels depend on how those are turned, so they aren't compared.", "r²SCAN+rVV10": -1.093, "r²SCAN": -0.96, "PBEsol": -0.987, "LDA": -1.34, "one-shot HSE06": -0.806}], "agreement": {"margin": 0.03, "all methods": {"on_each_member's_sign": {"agree": 6, "disagree": 0}, "on_each_pair's_order": {"agree": 15, "disagree": 0}}, "r²SCAN against r²SCAN+rVV10": {"on_each_member's_sign": {"agree": 6, "disagree": 0}, "on_each_pair's_order": {"agree": 15, "disagree": 0}, "mean_difference": 0.144, "mean_absolute_difference_as_percent_of_the_mean_size": 10.8, "mean_absolute_difference_in_changes_between_members_as_percent_of_their_mean_size": 4.5}, "PBEsol against r²SCAN+rVV10": {"on_each_member's_sign": {"agree": 6, "disagree": 0}, "on_each_pair's_order": {"agree": 15, "disagree": 0}, "mean_difference": 0.152, "mean_absolute_difference_as_percent_of_the_mean_size": 11.4, "mean_absolute_difference_in_changes_between_members_as_percent_of_their_mean_size": 23.4}, "LDA against r²SCAN+rVV10": {"on_each_member's_sign": {"agree": 6, "disagree": 0}, "on_each_pair's_order": {"agree": 15, "disagree": 0}, "mean_difference": -0.219, "mean_absolute_difference_as_percent_of_the_mean_size": 16.3, "mean_absolute_difference_in_changes_between_members_as_percent_of_their_mean_size": 18.0}, "one-shot HSE06 against r²SCAN+rVV10": {"on_each_member's_sign": {"agree": 6, "disagree": 0}, "on_each_pair's_order": {"agree": 15, "disagree": 0}, "mean_difference": 0.315, "mean_absolute_difference_as_percent_of_the_mean_size": 23.5, "mean_absolute_difference_in_changes_between_members_as_percent_of_their_mean_size": 12.4}}}, {"quantity": "the mean surface energy of its two faces, against free HF at 0 K, in J/m²", "methods_and_checks": ["Single points, in VASP unless another code is named, on r²SCAN+rVV10 structures that the learned potential PET-MAD searched, at 0 K with static nuclei. One-shot HSE06 is HSE06's energy and levels on r²SCAN+rVV10's orbitals, without self-consistency. It hasn't been checked against measurements. A search with twice the effort, from another seed, found a lower form, by over 0.02 J/m², in 3 of 34 films with an ending or moved ions that keep their phase. The largest gain was 0.09 J/m², or 8% of their mean surface energy. The records give the forms so found, but a film with no such start may have missed as much."], "members": [{"member": "1 × (HF taken up) on each face", "r²SCAN+rVV10": 0.637, "r²SCAN": 0.461, "PBEsol": 0.454, "LDA": 0.542, "one-shot HSE06": 0.437}, {"member": "4 × (HF taken up) on each face", "r²SCAN+rVV10": -1.076, "r²SCAN": -1.134, "PBEsol": -1.019, "LDA": -1.333, "one-shot HSE06": -0.944}], "agreement": {"margin": 0.02, "all methods": {"on_each_member's_sign": {"agree": 2, "disagree": 0}, "on_each_pair's_order": {"agree": 1, "disagree": 0}}, "r²SCAN against r²SCAN+rVV10": {"on_each_member's_sign": {"agree": 2, "disagree": 0}, "on_each_pair's_order": {"agree": 1, "disagree": 0}, "mean_difference": -0.117, "mean_absolute_difference_as_percent_of_the_mean_size": 13.7, "mean_absolute_difference_in_changes_between_members_as_percent_of_their_mean_size": 6.9}, "PBEsol against r²SCAN+rVV10": {"on_each_member's_sign": {"agree": 2, "disagree": 0}, "on_each_pair's_order": {"agree": 1, "disagree": 0}, "mean_difference": -0.063, "mean_absolute_difference_as_percent_of_the_mean_size": 14.0, "mean_absolute_difference_in_changes_between_members_as_percent_of_their_mean_size": 14.0}, "LDA against r²SCAN+rVV10": {"on_each_member's_sign": {"agree": 2, "disagree": 0}, "on_each_pair's_order": {"agree": 1, "disagree": 0}, "mean_difference": -0.176, "mean_absolute_difference_as_percent_of_the_mean_size": 20.5, "mean_absolute_difference_in_changes_between_members_as_percent_of_their_mean_size": 9.5}, "one-shot HSE06 against r²SCAN+rVV10": {"on_each_member's_sign": {"agree": 2, "disagree": 0}, "on_each_pair's_order": {"agree": 1, "disagree": 0}, "mean_difference": -0.034, "mean_absolute_difference_as_percent_of_the_mean_size": 19.4, "mean_absolute_difference_in_changes_between_members_as_percent_of_their_mean_size": 19.4}}}, {"quantity": "the film's energy over the compound's usual crystal, against free HF at 0 K, in meV per cation", "methods_and_checks": ["Single points, in VASP unless another code is named, on r²SCAN+rVV10 structures that the learned potential PET-MAD searched, at 0 K with static nuclei. One-shot HSE06 is HSE06's energy and levels on r²SCAN+rVV10's orbitals, without self-consistency. It hasn't been checked against measurements. A search with twice the effort, from another seed, found a lower form, by over 0.02 J/m², in 3 of 34 films with an ending or moved ions that keep their phase. The largest gain was 0.09 J/m², or 8% of their mean surface energy. The records give the forms so found, but a film with no such start may have missed as much."], "members": [{"member": "1 × (HF taken up) on each face", "r²SCAN+rVV10": 174.8, "r²SCAN": 126.6, "PBEsol": 124.7, "LDA": 148.9, "one-shot HSE06": 119.8}, {"member": "4 × (HF taken up) on each face", "r²SCAN+rVV10": -295.4, "r²SCAN": -311.3, "PBEsol": -279.7, "LDA": -365.7, "one-shot HSE06": -259.2}], "agreement": {"margin": 3.0, "all methods": {"on_each_member's_sign": {"agree": 2, "disagree": 0}, "on_each_pair's_order": {"agree": 1, "disagree": 0}}, "r²SCAN against r²SCAN+rVV10": {"on_each_member's_sign": {"agree": 2, "disagree": 0}, "on_each_pair's_order": {"agree": 1, "disagree": 0}, "mean_difference": -32.1, "mean_absolute_difference_as_percent_of_the_mean_size": 13.6, "mean_absolute_difference_in_changes_between_members_as_percent_of_their_mean_size": 6.9}, "PBEsol against r²SCAN+rVV10": {"on_each_member's_sign": {"agree": 2, "disagree": 0}, "on_each_pair's_order": {"agree": 1, "disagree": 0}, "mean_difference": -17.2, "mean_absolute_difference_as_percent_of_the_mean_size": 14.0, "mean_absolute_difference_in_changes_between_members_as_percent_of_their_mean_size": 14.0}, "LDA against r²SCAN+rVV10": {"on_each_member's_sign": {"agree": 2, "disagree": 0}, "on_each_pair's_order": {"agree": 1, "disagree": 0}, "mean_difference": -48.1, "mean_absolute_difference_as_percent_of_the_mean_size": 20.5, "mean_absolute_difference_in_changes_between_members_as_percent_of_their_mean_size": 9.4}, "one-shot HSE06 against r²SCAN+rVV10": {"on_each_member's_sign": {"agree": 2, "disagree": 0}, "on_each_pair's_order": {"agree": 1, "disagree": 0}, "mean_difference": -9.4, "mean_absolute_difference_as_percent_of_the_mean_size": 19.4, "mean_absolute_difference_in_changes_between_members_as_percent_of_their_mean_size": 19.4}}}, {"quantity": "the energy of the change from the bare film, against free HF at 0 K, in eV for each (HF taken up)", "methods_and_checks": ["Single points, in VASP unless another code is named, on r²SCAN+rVV10 structures that the learned potential PET-MAD searched, at 0 K with static nuclei. One-shot HSE06 is HSE06's energy and levels on r²SCAN+rVV10's orbitals, without self-consistency. It hasn't been checked against measurements. A search with twice the effort, from another seed, found a lower form, by over 0.02 J/m², in 3 of 34 films with an ending or moved ions that keep their phase. The largest gain was 0.09 J/m², or 8% of their mean surface energy. The records give the forms so found, but a film with no such start may have missed as much."], "members": [{"member": "1 × (HF taken up) on each face", "r²SCAN+rVV10": -2.173, "r²SCAN": -2.017, "PBEsol": -1.845, "LDA": -2.193, "one-shot HSE06": -1.772}, {"member": "4 × (HF taken up) on each face", "r²SCAN+rVV10": -1.719, "r²SCAN": -1.599, "PBEsol": -1.472, "LDA": -1.835, "one-shot HSE06": -1.39}], "agreement": {"margin": 0.03, "all methods": {"on_each_member's_sign": {"agree": 2, "disagree": 0}, "on_each_pair's_order": {"agree": 1, "disagree": 0}}, "r²SCAN against r²SCAN+rVV10": {"on_each_member's_sign": {"agree": 2, "disagree": 0}, "on_each_pair's_order": {"agree": 1, "disagree": 0}, "mean_difference": 0.138, "mean_absolute_difference_as_percent_of_the_mean_size": 7.1, "mean_absolute_difference_in_changes_between_members_as_percent_of_their_mean_size": 7.9}, "PBEsol against r²SCAN+rVV10": {"on_each_member's_sign": {"agree": 2, "disagree": 0}, "on_each_pair's_order": {"agree": 1, "disagree": 0}, "mean_difference": 0.288, "mean_absolute_difference_as_percent_of_the_mean_size": 14.8, "mean_absolute_difference_in_changes_between_members_as_percent_of_their_mean_size": 17.8}, "LDA against r²SCAN+rVV10": {"on_each_member's_sign": {"agree": 2, "disagree": 0}, "on_each_pair's_order": {"agree": 1, "disagree": 0}, "mean_difference": -0.068, "mean_absolute_difference_as_percent_of_the_mean_size": 3.5, "mean_absolute_difference_in_changes_between_members_as_percent_of_their_mean_size": 21.1}, "one-shot HSE06 against r²SCAN+rVV10": {"on_each_member's_sign": {"agree": 2, "disagree": 0}, "on_each_pair's_order": {"agree": 1, "disagree": 0}, "mean_difference": 0.365, "mean_absolute_difference_as_percent_of_the_mean_size": 18.8, "mean_absolute_difference_in_changes_between_members_as_percent_of_their_mean_size": 15.9}}}, {"quantity": "the mean surface energy of its two faces, against free HCl at 0 K, in J/m²", "methods_and_checks": ["Single points, in VASP unless another code is named, on r²SCAN+rVV10 structures that the learned potential PET-MAD searched, at 0 K with static nuclei. One-shot HSE06 is HSE06's energy and levels on r²SCAN+rVV10's orbitals, without self-consistency. It hasn't been checked against measurements. A search with twice the effort, from another seed, found a lower form, by over 0.02 J/m², in 3 of 34 films with an ending or moved ions that keep their phase. The largest gain was 0.09 J/m², or 8% of their mean surface energy. The records give the forms so found, but a film with no such start may have missed as much."], "members": [{"member": "1 × (HCl taken up) on each face", "r²SCAN+rVV10": 0.63, "r²SCAN": 0.48, "PBEsol": 0.449, "LDA": 0.528, "one-shot HSE06": 0.431}, {"member": "3 × (HCl taken up) on each face", "r²SCAN+rVV10": -0.228, "r²SCAN": -0.241, "PBEsol": -0.314, "LDA": -0.534, "one-shot HSE06": -0.214}], "agreement": {"margin": 0.02, "all methods": {"on_each_member's_sign": {"agree": 2, "disagree": 0}, "on_each_pair's_order": {"agree": 1, "disagree": 0}}, "r²SCAN against r²SCAN+rVV10": {"on_each_member's_sign": {"agree": 2, "disagree": 0}, "on_each_pair's_order": {"agree": 1, "disagree": 0}, "mean_difference": -0.0815, "mean_absolute_difference_as_percent_of_the_mean_size": 19.0, "mean_absolute_difference_in_changes_between_members_as_percent_of_their_mean_size": 16.0}, "PBEsol against r²SCAN+rVV10": {"on_each_member's_sign": {"agree": 2, "disagree": 0}, "on_each_pair's_order": {"agree": 1, "disagree": 0}, "mean_difference": -0.134, "mean_absolute_difference_as_percent_of_the_mean_size": 31.1, "mean_absolute_difference_in_changes_between_members_as_percent_of_their_mean_size": 11.1}, "LDA against r²SCAN+rVV10": {"on_each_member's_sign": {"agree": 2, "disagree": 0}, "on_each_pair's_order": {"agree": 1, "disagree": 0}, "mean_difference": -0.204, "mean_absolute_difference_as_percent_of_the_mean_size": 47.6, "mean_absolute_difference_in_changes_between_members_as_percent_of_their_mean_size": 23.8}, "one-shot HSE06 against r²SCAN+rVV10": {"on_each_member's_sign": {"agree": 2, "disagree": 0}, "on_each_pair's_order": {"agree": 1, "disagree": 0}, "mean_difference": -0.0925, "mean_absolute_difference_as_percent_of_the_mean_size": 24.8, "mean_absolute_difference_in_changes_between_members_as_percent_of_their_mean_size": 24.8}}}, {"quantity": "the film's energy over the compound's usual crystal, against free HCl at 0 K, in meV per cation", "methods_and_checks": ["Single points, in VASP unless another code is named, on r²SCAN+rVV10 structures that the learned potential PET-MAD searched, at 0 K with static nuclei. One-shot HSE06 is HSE06's energy and levels on r²SCAN+rVV10's orbitals, without self-consistency. It hasn't been checked against measurements. A search with twice the effort, from another seed, found a lower form, by over 0.02 J/m², in 3 of 34 films with an ending or moved ions that keep their phase. The largest gain was 0.09 J/m², or 8% of their mean surface energy. The records give the forms so found, but a film with no such start may have missed as much."], "members": [{"member": "1 × (HCl taken up) on each face", "r²SCAN+rVV10": 172.8, "r²SCAN": 131.8, "PBEsol": 123.2, "LDA": 144.8, "one-shot HSE06": 118.3}, {"member": "3 × (HCl taken up) on each face", "r²SCAN+rVV10": -62.7, "r²SCAN": -66.1, "PBEsol": -86.2, "LDA": -146.7, "one-shot HSE06": -58.8}], "agreement": {"margin": 3.0, "all methods": {"on_each_member's_sign": {"agree": 2, "disagree": 0}, "on_each_pair's_order": {"agree": 1, "disagree": 0}}, "r²SCAN against r²SCAN+rVV10": {"on_each_member's_sign": {"agree": 2, "disagree": 0}, "on_each_pair's_order": {"agree": 1, "disagree": 0}, "mean_difference": -22.2, "mean_absolute_difference_as_percent_of_the_mean_size": 18.9, "mean_absolute_difference_in_changes_between_members_as_percent_of_their_mean_size": 16.0}, "PBEsol against r²SCAN+rVV10": {"on_each_member's_sign": {"agree": 2, "disagree": 0}, "on_each_pair's_order": {"agree": 1, "disagree": 0}, "mean_difference": -36.6, "mean_absolute_difference_as_percent_of_the_mean_size": 31.0, "mean_absolute_difference_in_changes_between_members_as_percent_of_their_mean_size": 11.1}, "LDA against r²SCAN+rVV10": {"on_each_member's_sign": {"agree": 2, "disagree": 0}, "on_each_pair's_order": {"agree": 1, "disagree": 0}, "mean_difference": -56.0, "mean_absolute_difference_as_percent_of_the_mean_size": 47.6, "mean_absolute_difference_in_changes_between_members_as_percent_of_their_mean_size": 23.8}, "one-shot HSE06 against r²SCAN+rVV10": {"on_each_member's_sign": {"agree": 2, "disagree": 0}, "on_each_pair's_order": {"agree": 1, "disagree": 0}, "mean_difference": -25.3, "mean_absolute_difference_as_percent_of_the_mean_size": 24.8, "mean_absolute_difference_in_changes_between_members_as_percent_of_their_mean_size": 24.8}}}, {"quantity": "the energy of the change from the bare film, against free HCl at 0 K, in eV for each (HCl taken up)", "methods_and_checks": ["Single points, in VASP unless another code is named, on r²SCAN+rVV10 structures that the learned potential PET-MAD searched, at 0 K with static nuclei. One-shot HSE06 is HSE06's energy and levels on r²SCAN+rVV10's orbitals, without self-consistency. It hasn't been checked against measurements. A search with twice the effort, from another seed, found a lower form, by over 0.02 J/m², in 3 of 34 films with an ending or moved ions that keep their phase. The largest gain was 0.09 J/m², or 8% of their mean surface energy. The records give the forms so found, but a film with no such start may have missed as much."], "members": [{"member": "1 × (HCl taken up) on each face", "r²SCAN+rVV10": -2.193, "r²SCAN": -1.965, "PBEsol": -1.86, "LDA": -2.234, "one-shot HSE06": -1.787}, {"member": "3 × (HCl taken up) on each face", "r²SCAN+rVV10": -1.516, "r²SCAN": -1.315, "PBEsol": -1.318, "LDA": -1.716, "one-shot HSE06": -1.186}], "agreement": {"margin": 0.03, "all methods": {"on_each_member's_sign": {"agree": 2, "disagree": 0}, "on_each_pair's_order": {"agree": 1, "disagree": 0}}, "r²SCAN against r²SCAN+rVV10": {"on_each_member's_sign": {"agree": 2, "disagree": 0}, "on_each_pair's_order": {"agree": 1, "disagree": 0}, "mean_difference": 0.215, "mean_absolute_difference_as_percent_of_the_mean_size": 11.6, "mean_absolute_difference_in_changes_between_members_as_percent_of_their_mean_size": 4.0}, "PBEsol against r²SCAN+rVV10": {"on_each_member's_sign": {"agree": 2, "disagree": 0}, "on_each_pair's_order": {"agree": 1, "disagree": 0}, "mean_difference": 0.265, "mean_absolute_difference_as_percent_of_the_mean_size": 14.3, "mean_absolute_difference_in_changes_between_members_as_percent_of_their_mean_size": 19.9}, "LDA against r²SCAN+rVV10": {"on_each_member's_sign": {"agree": 2, "disagree": 0}, "on_each_pair's_order": {"agree": 1, "disagree": 0}, "mean_difference": -0.12, "mean_absolute_difference_as_percent_of_the_mean_size": 6.5, "mean_absolute_difference_in_changes_between_members_as_percent_of_their_mean_size": 23.5}, "one-shot HSE06 against r²SCAN+rVV10": {"on_each_member's_sign": {"agree": 2, "disagree": 0}, "on_each_pair's_order": {"agree": 1, "disagree": 0}, "mean_difference": 0.368, "mean_absolute_difference_as_percent_of_the_mean_size": 19.8, "mean_absolute_difference_in_changes_between_members_as_percent_of_their_mean_size": 11.2}}}, {"quantity": "the mean surface energy of its two faces, against free NH3 at 0 K, in J/m²", "methods_and_checks": ["Single points, in VASP unless another code is named, on r²SCAN+rVV10 structures that the learned potential PET-MAD searched, at 0 K with static nuclei. One-shot HSE06 is HSE06's energy and levels on r²SCAN+rVV10's orbitals, without self-consistency. r²SCAN+rVV10's adsorption energies of water, with no vibrations, against 10 heats measured on oxides' powders: 39% off on average (our mark is 25%), and 10 are too large in size; the changes between them are 59% off (mark 50%), and 26 of 33 go the right way. This missed our marks. r²SCAN+rVV10's adsorption energies of water and ammonia, with no vibrations, against 6 from thermal desorption off single faces of TiO2 and MgO: 24% off on average (our mark is 25%), and 5 are too large in size; the changes between them are 40% off (mark 50%), and 6 of 6 go the right way. This met our marks. r²SCAN+rVV10's surface energies with water, against 7 measured on powders: 62% off on average (our mark is 25%), and 0 are too large in size; the changes between them are 92% off (mark 50%), and 13 of 17 go the right way. This missed our marks. A search with twice the effort, from another seed, found a lower form, by over 0.02 J/m², in 3 of 34 films with an ending or moved ions that keep their phase. The largest gain was 0.09 J/m², or 8% of their mean surface energy. The records give the forms so found, but a film with no such start may have missed as much."], "members": [{"member": "1 × (NH3 taken up) on each face", "r²SCAN+rVV10": 0.943, "r²SCAN": 0.771, "PBEsol": 0.703, "LDA": 0.803, "one-shot HSE06": 0.718}, {"member": "3 × (NH3 taken up) on each face", "r²SCAN+rVV10": 0.283, "r²SCAN": 0.24, "PBEsol": 0.169, "LDA": -0.009, "one-shot HSE06": 0.286}], "agreement": {"margin": 0.02, "all methods": {"on_each_member's_sign": {"agree": 1, "disagree": 0, "too_close_to_tell": 1}, "on_each_pair's_order": {"agree": 1, "disagree": 0}}, "r²SCAN against r²SCAN+rVV10": {"on_each_member's_sign": {"agree": 2, "disagree": 0}, "on_each_pair's_order": {"agree": 1, "disagree": 0}, "mean_difference": -0.107, "mean_absolute_difference_as_percent_of_the_mean_size": 17.5, "mean_absolute_difference_in_changes_between_members_as_percent_of_their_mean_size": 19.5}, "PBEsol against r²SCAN+rVV10": {"on_each_member's_sign": {"agree": 2, "disagree": 0}, "on_each_pair's_order": {"agree": 1, "disagree": 0}, "mean_difference": -0.177, "mean_absolute_difference_as_percent_of_the_mean_size": 28.9, "mean_absolute_difference_in_changes_between_members_as_percent_of_their_mean_size": 19.1}, "LDA against r²SCAN+rVV10": {"on_each_member's_sign": {"agree": 1, "disagree": 0, "too_close_to_tell": 1}, "on_each_pair's_order": {"agree": 1, "disagree": 0}, "mean_difference": -0.216, "mean_absolute_difference_as_percent_of_the_mean_size": 35.2, "mean_absolute_difference_in_changes_between_members_as_percent_of_their_mean_size": 23.0}, "one-shot HSE06 against r²SCAN+rVV10": {"on_each_member's_sign": {"agree": 2, "disagree": 0}, "on_each_pair's_order": {"agree": 1, "disagree": 0}, "mean_difference": -0.111, "mean_absolute_difference_as_percent_of_the_mean_size": 18.6, "mean_absolute_difference_in_changes_between_members_as_percent_of_their_mean_size": 34.5}}}, {"quantity": "the film's energy over the compound's usual crystal, against free NH3 at 0 K, in meV per cation", "methods_and_checks": ["Single points, in VASP unless another code is named, on r²SCAN+rVV10 structures that the learned potential PET-MAD searched, at 0 K with static nuclei. One-shot HSE06 is HSE06's energy and levels on r²SCAN+rVV10's orbitals, without self-consistency. r²SCAN+rVV10's adsorption energies of water, with no vibrations, against 10 heats measured on oxides' powders: 39% off on average (our mark is 25%), and 10 are too large in size; the changes between them are 59% off (mark 50%), and 26 of 33 go the right way. This missed our marks. r²SCAN+rVV10's adsorption energies of water and ammonia, with no vibrations, against 6 from thermal desorption off single faces of TiO2 and MgO: 24% off on average (our mark is 25%), and 5 are too large in size; the changes between them are 40% off (mark 50%), and 6 of 6 go the right way. This met our marks. r²SCAN+rVV10's surface energies with water, against 7 measured on powders: 62% off on average (our mark is 25%), and 0 are too large in size; the changes between them are 92% off (mark 50%), and 13 of 17 go the right way. This missed our marks. A search with twice the effort, from another seed, found a lower form, by over 0.02 J/m², in 3 of 34 films with an ending or moved ions that keep their phase. The largest gain was 0.09 J/m², or 8% of their mean surface energy. The records give the forms so found, but a film with no such start may have missed as much."], "members": [{"member": "1 × (NH3 taken up) on each face", "r²SCAN+rVV10": 258.7, "r²SCAN": 211.5, "PBEsol": 192.9, "LDA": 220.5, "one-shot HSE06": 197.1}, {"member": "3 × (NH3 taken up) on each face", "r²SCAN+rVV10": 77.6, "r²SCAN": 65.9, "PBEsol": 46.4, "LDA": -2.4, "one-shot HSE06": 78.6}], "agreement": {"margin": 3.0, "all methods": {"on_each_member's_sign": {"agree": 1, "disagree": 0, "too_close_to_tell": 1}, "on_each_pair's_order": {"agree": 1, "disagree": 0}}, "r²SCAN against r²SCAN+rVV10": {"on_each_member's_sign": {"agree": 2, "disagree": 0}, "on_each_pair's_order": {"agree": 1, "disagree": 0}, "mean_difference": -29.4, "mean_absolute_difference_as_percent_of_the_mean_size": 17.5, "mean_absolute_difference_in_changes_between_members_as_percent_of_their_mean_size": 19.6}, "PBEsol against r²SCAN+rVV10": {"on_each_member's_sign": {"agree": 2, "disagree": 0}, "on_each_pair's_order": {"agree": 1, "disagree": 0}, "mean_difference": -48.5, "mean_absolute_difference_as_percent_of_the_mean_size": 28.8, "mean_absolute_difference_in_changes_between_members_as_percent_of_their_mean_size": 19.1}, "LDA against r²SCAN+rVV10": {"on_each_member's_sign": {"agree": 1, "disagree": 0, "too_close_to_tell": 1}, "on_each_pair's_order": {"agree": 1, "disagree": 0}, "mean_difference": -59.1, "mean_absolute_difference_as_percent_of_the_mean_size": 35.1, "mean_absolute_difference_in_changes_between_members_as_percent_of_their_mean_size": 23.1}, "one-shot HSE06 against r²SCAN+rVV10": {"on_each_member's_sign": {"agree": 2, "disagree": 0}, "on_each_pair's_order": {"agree": 1, "disagree": 0}, "mean_difference": -30.3, "mean_absolute_difference_as_percent_of_the_mean_size": 18.6, "mean_absolute_difference_in_changes_between_members_as_percent_of_their_mean_size": 34.6}}}, {"quantity": "the energy of the change from the bare film, against free NH3 at 0 K, in eV for each (NH3 taken up)", "methods_and_checks": ["Single points, in VASP unless another code is named, on r²SCAN+rVV10 structures that the learned potential PET-MAD searched, at 0 K with static nuclei. One-shot HSE06 is HSE06's energy and levels on r²SCAN+rVV10's orbitals, without self-consistency. r²SCAN+rVV10's adsorption energies of water, with no vibrations, against 10 heats measured on oxides' powders: 39% off on average (our mark is 25%), and 10 are too large in size; the changes between them are 59% off (mark 50%), and 26 of 33 go the right way. This missed our marks. r²SCAN+rVV10's adsorption energies of water and ammonia, with no vibrations, against 6 from thermal desorption off single faces of TiO2 and MgO: 24% off on average (our mark is 25%), and 5 are too large in size; the changes between them are 40% off (mark 50%), and 6 of 6 go the right way. This met our marks. r²SCAN+rVV10's surface energies with water, against 7 measured on powders: 62% off on average (our mark is 25%), and 0 are too large in size; the changes between them are 92% off (mark 50%), and 13 of 17 go the right way. This missed our marks. A search with twice the effort, from another seed, found a lower form, by over 0.02 J/m², in 3 of 34 films with an ending or moved ions that keep their phase. The largest gain was 0.09 J/m², or 8% of their mean surface energy. The records give the forms so found, but a film with no such start may have missed as much."], "members": [{"member": "1 × (NH3 taken up) on each face", "r²SCAN+rVV10": -1.334, "r²SCAN": -1.169, "PBEsol": -1.164, "LDA": -1.477, "one-shot HSE06": -0.999}, {"member": "3 × (NH3 taken up) on each face", "r²SCAN+rVV10": -1.048, "r²SCAN": -0.875, "PBEsol": -0.876, "LDA": -1.235, "one-shot HSE06": -0.728}], "agreement": {"margin": 0.03, "all methods": {"on_each_member's_sign": {"agree": 2, "disagree": 0}, "on_each_pair's_order": {"agree": 1, "disagree": 0}}, "r²SCAN against r²SCAN+rVV10": {"on_each_member's_sign": {"agree": 2, "disagree": 0}, "on_each_pair's_order": {"agree": 1, "disagree": 0}, "mean_difference": 0.169, "mean_absolute_difference_as_percent_of_the_mean_size": 14.2, "mean_absolute_difference_in_changes_between_members_as_percent_of_their_mean_size": 2.8}, "PBEsol against r²SCAN+rVV10": {"on_each_member's_sign": {"agree": 2, "disagree": 0}, "on_each_pair's_order": {"agree": 1, "disagree": 0}, "mean_difference": 0.171, "mean_absolute_difference_as_percent_of_the_mean_size": 14.4, "mean_absolute_difference_in_changes_between_members_as_percent_of_their_mean_size": 0.7}, "LDA against r²SCAN+rVV10": {"on_each_member's_sign": {"agree": 2, "disagree": 0}, "on_each_pair's_order": {"agree": 1, "disagree": 0}, "mean_difference": -0.165, "mean_absolute_difference_as_percent_of_the_mean_size": 13.9, "mean_absolute_difference_in_changes_between_members_as_percent_of_their_mean_size": 15.4}, "one-shot HSE06 against r²SCAN+rVV10": {"on_each_member's_sign": {"agree": 2, "disagree": 0}, "on_each_pair's_order": {"agree": 1, "disagree": 0}, "mean_difference": 0.328, "mean_absolute_difference_as_percent_of_the_mean_size": 27.5, "mean_absolute_difference_in_changes_between_members_as_percent_of_their_mean_size": 5.2}}}, {"quantity": "the mean surface energy of its two faces, against free HF and H2O at 0 K, in J/m²", "methods_and_checks": ["Single points, in VASP unless another code is named, on r²SCAN+rVV10 structures that the learned potential PET-MAD searched, at 0 K with static nuclei. One-shot HSE06 is HSE06's energy and levels on r²SCAN+rVV10's orbitals, without self-consistency. It hasn't been checked against measurements. A search with twice the effort, from another seed, found a lower form, by over 0.02 J/m², in 3 of 34 films with an ending or moved ions that keep their phase. The largest gain was 0.09 J/m², or 8% of their mean surface energy. The records give the forms so found, but a film with no such start may have missed as much."], "members": [{"member": "1 × (O replaced by 2 F) on each face", "r²SCAN+rVV10": 0.491, "r²SCAN": 0.301, "PBEsol": 0.319, "LDA": 0.418, "one-shot HSE06": 0.285}, {"member": "2 × (O replaced by 2 F) on each face", "r²SCAN+rVV10": -0.143, "r²SCAN": -0.319, "PBEsol": -0.23, "LDA": -0.237, "one-shot HSE06": -0.287}, {"member": "4 × (O replaced by 2 F) on each face", "r²SCAN+rVV10": -1.113, "r²SCAN": -1.223, "PBEsol": -0.968, "LDA": -1.212, "one-shot HSE06": -0.977}], "agreement": {"margin": 0.02, "all methods": {"on_each_member's_sign": {"agree": 3, "disagree": 0}, "on_each_pair's_order": {"agree": 3, "disagree": 0}}, "r²SCAN against r²SCAN+rVV10": {"on_each_member's_sign": {"agree": 3, "disagree": 0}, "on_each_pair's_order": {"agree": 3, "disagree": 0}, "mean_difference": -0.159, "mean_absolute_difference_as_percent_of_the_mean_size": 27.2, "mean_absolute_difference_in_changes_between_members_as_percent_of_their_mean_size": 5.0}, "PBEsol against r²SCAN+rVV10": {"on_each_member's_sign": {"agree": 3, "disagree": 0}, "on_each_pair's_order": {"agree": 3, "disagree": 0}, "mean_difference": -0.038, "mean_absolute_difference_as_percent_of_the_mean_size": 23.1, "mean_absolute_difference_in_changes_between_members_as_percent_of_their_mean_size": 19.8}, "LDA against r²SCAN+rVV10": {"on_each_member's_sign": {"agree": 3, "disagree": 0}, "on_each_pair's_order": {"agree": 3, "disagree": 0}, "mean_difference": -0.0887, "mean_absolute_difference_as_percent_of_the_mean_size": 15.2, "mean_absolute_difference_in_changes_between_members_as_percent_of_their_mean_size": 1.6}, "one-shot HSE06 against r²SCAN+rVV10": {"on_each_member's_sign": {"agree": 3, "disagree": 0}, "on_each_pair's_order": {"agree": 3, "disagree": 0}, "mean_difference": -0.0713, "mean_absolute_difference_as_percent_of_the_mean_size": 27.8, "mean_absolute_difference_in_changes_between_members_as_percent_of_their_mean_size": 21.3}}}, {"quantity": "the film's energy over the compound's usual crystal, against free HF and H2O at 0 K, in meV per cation", "methods_and_checks": ["Single points, in VASP unless another code is named, on r²SCAN+rVV10 structures that the learned potential PET-MAD searched, at 0 K with static nuclei. One-shot HSE06 is HSE06's energy and levels on r²SCAN+rVV10's orbitals, without self-consistency. It hasn't been checked against measurements. A search with twice the effort, from another seed, found a lower form, by over 0.02 J/m², in 3 of 34 films with an ending or moved ions that keep their phase. The largest gain was 0.09 J/m², or 8% of their mean surface energy. The records give the forms so found, but a film with no such start may have missed as much."], "members": [{"member": "1 × (O replaced by 2 F) on each face", "r²SCAN+rVV10": 134.7, "r²SCAN": 82.6, "PBEsol": 87.4, "LDA": 114.8, "one-shot HSE06": 78.2}, {"member": "2 × (O replaced by 2 F) on each face", "r²SCAN+rVV10": -39.3, "r²SCAN": -87.5, "PBEsol": -63.0, "LDA": -64.9, "one-shot HSE06": -78.6}, {"member": "4 × (O replaced by 2 F) on each face", "r²SCAN+rVV10": -305.6, "r²SCAN": -335.7, "PBEsol": -265.6, "LDA": -332.6, "one-shot HSE06": -268.1}], "agreement": {"margin": 3.0, "all methods": {"on_each_member's_sign": {"agree": 3, "disagree": 0}, "on_each_pair's_order": {"agree": 3, "disagree": 0}}, "r²SCAN against r²SCAN+rVV10": {"on_each_member's_sign": {"agree": 3, "disagree": 0}, "on_each_pair's_order": {"agree": 3, "disagree": 0}, "mean_difference": -43.5, "mean_absolute_difference_as_percent_of_the_mean_size": 27.2, "mean_absolute_difference_in_changes_between_members_as_percent_of_their_mean_size": 5.0}, "PBEsol against r²SCAN+rVV10": {"on_each_member's_sign": {"agree": 3, "disagree": 0}, "on_each_pair's_order": {"agree": 3, "disagree": 0}, "mean_difference": -10.3, "mean_absolute_difference_as_percent_of_the_mean_size": 23.1, "mean_absolute_difference_in_changes_between_members_as_percent_of_their_mean_size": 19.8}, "LDA against r²SCAN+rVV10": {"on_each_member's_sign": {"agree": 3, "disagree": 0}, "on_each_pair's_order": {"agree": 3, "disagree": 0}, "mean_difference": -24.2, "mean_absolute_difference_as_percent_of_the_mean_size": 15.1, "mean_absolute_difference_in_changes_between_members_as_percent_of_their_mean_size": 1.6}, "one-shot HSE06 against r²SCAN+rVV10": {"on_each_member's_sign": {"agree": 3, "disagree": 0}, "on_each_pair's_order": {"agree": 3, "disagree": 0}, "mean_difference": -19.4, "mean_absolute_difference_as_percent_of_the_mean_size": 27.8, "mean_absolute_difference_in_changes_between_members_as_percent_of_their_mean_size": 21.3}}}, {"quantity": "the energy of the change from the bare film, against free HF and H2O at 0 K, in eV for each (O replaced by 2 F)", "methods_and_checks": ["Single points, in VASP unless another code is named, on r²SCAN+rVV10 structures that the learned potential PET-MAD searched, at 0 K with static nuclei. One-shot HSE06 is HSE06's energy and levels on r²SCAN+rVV10's orbitals, without self-consistency. It hasn't been checked against measurements. A search with twice the effort, from another seed, found a lower form, by over 0.02 J/m², in 3 of 34 films with an ending or moved ions that keep their phase. The largest gain was 0.09 J/m², or 8% of their mean surface energy. The records give the forms so found, but a film with no such start may have missed as much."], "members": [{"member": "1 × (O replaced by 2 F) on each face", "r²SCAN+rVV10": -2.574, "r²SCAN": -2.457, "PBEsol": -2.218, "LDA": -2.534, "one-shot HSE06": -2.187}, {"member": "2 × (O replaced by 2 F) on each face", "r²SCAN+rVV10": -2.157, "r²SCAN": -2.079, "PBEsol": -1.861, "LDA": -2.166, "one-shot HSE06": -1.878}, {"member": "4 × (O replaced by 2 F) on each face", "r²SCAN+rVV10": -1.744, "r²SCAN": -1.66, "PBEsol": -1.437, "LDA": -1.752, "one-shot HSE06": -1.413}], "agreement": {"margin": 0.03, "all methods": {"on_each_member's_sign": {"agree": 3, "disagree": 0}, "on_each_pair's_order": {"agree": 3, "disagree": 0}}, "r²SCAN against r²SCAN+rVV10": {"on_each_member's_sign": {"agree": 3, "disagree": 0}, "on_each_pair's_order": {"agree": 3, "disagree": 0}, "mean_difference": 0.093, "mean_absolute_difference_as_percent_of_the_mean_size": 4.3, "mean_absolute_difference_in_changes_between_members_as_percent_of_their_mean_size": 4.7}, "PBEsol against r²SCAN+rVV10": {"on_each_member's_sign": {"agree": 3, "disagree": 0}, "on_each_pair's_order": {"agree": 3, "disagree": 0}, "mean_difference": 0.32, "mean_absolute_difference_as_percent_of_the_mean_size": 14.8, "mean_absolute_difference_in_changes_between_members_as_percent_of_their_mean_size": 7.2}, "LDA against r²SCAN+rVV10": {"on_each_member's_sign": {"agree": 3, "disagree": 0}, "on_each_pair's_order": {"agree": 3, "disagree": 0}, "mean_difference": 0.00767, "mean_absolute_difference_as_percent_of_the_mean_size": 0.9, "mean_absolute_difference_in_changes_between_members_as_percent_of_their_mean_size": 5.9}, "one-shot HSE06 against r²SCAN+rVV10": {"on_each_member's_sign": {"agree": 3, "disagree": 0}, "on_each_pair's_order": {"agree": 3, "disagree": 0}, "mean_difference": 0.332, "mean_absolute_difference_as_percent_of_the_mean_size": 15.4, "mean_absolute_difference_in_changes_between_members_as_percent_of_their_mean_size": 13.0}}}, {"quantity": "the mean surface energy of its two faces, against free NH3 and H2O at 0 K, in J/m²", "methods_and_checks": ["Single points, in VASP unless another code is named, on r²SCAN+rVV10 structures that the learned potential PET-MAD searched, at 0 K with static nuclei. One-shot HSE06 is HSE06's energy and levels on r²SCAN+rVV10's orbitals, without self-consistency. It hasn't been checked against measurements. A search with twice the effort, from another seed, found a lower form, by over 0.02 J/m², in 3 of 34 films with an ending or moved ions that keep their phase. The largest gain was 0.09 J/m², or 8% of their mean surface energy. The records give the forms so found, but a film with no such start may have missed as much."], "members": [{"member": "2 × (O replaced by NH) on each face", "r²SCAN+rVV10": 2.145, "r²SCAN": 1.937, "PBEsol": 1.771, "LDA": 1.991, "one-shot HSE06": 1.76}, {"member": "4 × (O replaced by NH) on each face", "r²SCAN+rVV10": 3.06, "r²SCAN": 2.873, "PBEsol": 2.621, "LDA": 2.838, "one-shot HSE06": 2.635}, {"member": "1 × (3 O replaced by 2 N) on each face", "r²SCAN+rVV10": 3.424, "r²SCAN": 3.161, "PBEsol": 2.899, "LDA": 3.265, "one-shot HSE06": 2.895}], "agreement": {"margin": 0.02, "all methods": {"on_each_member's_sign": {"agree": 3, "disagree": 0}, "on_each_pair's_order": {"agree": 3, "disagree": 0}}, "r²SCAN against r²SCAN+rVV10": {"on_each_member's_sign": {"agree": 3, "disagree": 0}, "on_each_pair's_order": {"agree": 3, "disagree": 0}, "mean_difference": -0.219, "mean_absolute_difference_as_percent_of_the_mean_size": 7.6, "mean_absolute_difference_in_changes_between_members_as_percent_of_their_mean_size": 5.9}, "PBEsol against r²SCAN+rVV10": {"on_each_member's_sign": {"agree": 3, "disagree": 0}, "on_each_pair's_order": {"agree": 3, "disagree": 0}, "mean_difference": -0.446, "mean_absolute_difference_as_percent_of_the_mean_size": 15.5, "mean_absolute_difference_in_changes_between_members_as_percent_of_their_mean_size": 11.8}, "LDA against r²SCAN+rVV10": {"on_each_member's_sign": {"agree": 3, "disagree": 0}, "on_each_pair's_order": {"agree": 3, "disagree": 0}, "mean_difference": -0.178, "mean_absolute_difference_as_percent_of_the_mean_size": 6.2, "mean_absolute_difference_in_changes_between_members_as_percent_of_their_mean_size": 5.3}, "one-shot HSE06 against r²SCAN+rVV10": {"on_each_member's_sign": {"agree": 3, "disagree": 0}, "on_each_pair's_order": {"agree": 3, "disagree": 0}, "mean_difference": -0.446, "mean_absolute_difference_as_percent_of_the_mean_size": 15.5, "mean_absolute_difference_in_changes_between_members_as_percent_of_their_mean_size": 11.3}}}, {"quantity": "the film's energy over the compound's usual crystal, against free NH3 and H2O at 0 K, in meV per cation", "methods_and_checks": ["Single points, in VASP unless another code is named, on r²SCAN+rVV10 structures that the learned potential PET-MAD searched, at 0 K with static nuclei. One-shot HSE06 is HSE06's energy and levels on r²SCAN+rVV10's orbitals, without self-consistency. It hasn't been checked against measurements. A search with twice the effort, from another seed, found a lower form, by over 0.02 J/m², in 3 of 34 films with an ending or moved ions that keep their phase. The largest gain was 0.09 J/m², or 8% of their mean surface energy. The records give the forms so found, but a film with no such start may have missed as much."], "members": [{"member": "2 × (O replaced by NH) on each face", "r²SCAN+rVV10": 588.8, "r²SCAN": 531.5, "PBEsol": 486.0, "LDA": 546.4, "one-shot HSE06": 483.0}, {"member": "4 × (O replaced by NH) on each face", "r²SCAN+rVV10": 839.6, "r²SCAN": 788.5, "PBEsol": 719.1, "LDA": 778.7, "one-shot HSE06": 723.1}, {"member": "1 × (3 O replaced by 2 N) on each face", "r²SCAN+rVV10": 939.6, "r²SCAN": 867.3, "PBEsol": 795.5, "LDA": 895.9, "one-shot HSE06": 794.5}], "agreement": {"margin": 3.0, "all methods": {"on_each_member's_sign": {"agree": 3, "disagree": 0}, "on_each_pair's_order": {"agree": 3, "disagree": 0}}, "r²SCAN against r²SCAN+rVV10": {"on_each_member's_sign": {"agree": 3, "disagree": 0}, "on_each_pair's_order": {"agree": 3, "disagree": 0}, "mean_difference": -60.2, "mean_absolute_difference_as_percent_of_the_mean_size": 7.6, "mean_absolute_difference_in_changes_between_members_as_percent_of_their_mean_size": 6.0}, "PBEsol against r²SCAN+rVV10": {"on_each_member's_sign": {"agree": 3, "disagree": 0}, "on_each_pair's_order": {"agree": 3, "disagree": 0}, "mean_difference": -122.0, "mean_absolute_difference_as_percent_of_the_mean_size": 15.5, "mean_absolute_difference_in_changes_between_members_as_percent_of_their_mean_size": 11.8}, "LDA against r²SCAN+rVV10": {"on_each_member's_sign": {"agree": 3, "disagree": 0}, "on_each_pair's_order": {"agree": 3, "disagree": 0}, "mean_difference": -49.0, "mean_absolute_difference_as_percent_of_the_mean_size": 6.2, "mean_absolute_difference_in_changes_between_members_as_percent_of_their_mean_size": 5.3}, "one-shot HSE06 against r²SCAN+rVV10": {"on_each_member's_sign": {"agree": 3, "disagree": 0}, "on_each_pair's_order": {"agree": 3, "disagree": 0}, "mean_difference": -122.0, "mean_absolute_difference_as_percent_of_the_mean_size": 15.5, "mean_absolute_difference_in_changes_between_members_as_percent_of_their_mean_size": 11.2}}}, {"quantity": "the energy of the change from the bare film, against free NH3 and H2O at 0 K, in eV for each (O replaced by NH)", "methods_and_checks": ["Single points, in VASP unless another code is named, on r²SCAN+rVV10 structures that the learned potential PET-MAD searched, at 0 K with static nuclei. One-shot HSE06 is HSE06's energy and levels on r²SCAN+rVV10's orbitals, without self-consistency. It hasn't been checked against measurements. A search with twice the effort, from another seed, found a lower form, by over 0.02 J/m², in 3 of 34 films with an ending or moved ions that keep their phase. The largest gain was 0.09 J/m², or 8% of their mean surface energy. The records give the forms so found, but a film with no such start may have missed as much."], "members": [{"member": "2 × (O replaced by NH) on each face", "r²SCAN+rVV10": 0.983, "r²SCAN": 1.016, "PBEsol": 0.884, "LDA": 0.891, "one-shot HSE06": 0.93}, {"member": "4 × (O replaced by NH) on each face", "r²SCAN+rVV10": 1.119, "r²SCAN": 1.15, "PBEsol": 1.025, "LDA": 1.026, "one-shot HSE06": 1.065}], "agreement": {"margin": 0.03, "all methods": {"on_each_member's_sign": {"agree": 2, "disagree": 0}, "on_each_pair's_order": {"agree": 1, "disagree": 0}}, "r²SCAN against r²SCAN+rVV10": {"on_each_member's_sign": {"agree": 2, "disagree": 0}, "on_each_pair's_order": {"agree": 1, "disagree": 0}, "mean_difference": 0.032, "mean_absolute_difference_as_percent_of_the_mean_size": 3.0, "mean_absolute_difference_in_changes_between_members_as_percent_of_their_mean_size": 1.5}, "PBEsol against r²SCAN+rVV10": {"on_each_member's_sign": {"agree": 2, "disagree": 0}, "on_each_pair's_order": {"agree": 1, "disagree": 0}, "mean_difference": -0.0965, "mean_absolute_difference_as_percent_of_the_mean_size": 9.2, "mean_absolute_difference_in_changes_between_members_as_percent_of_their_mean_size": 3.7}, "LDA against r²SCAN+rVV10": {"on_each_member's_sign": {"agree": 2, "disagree": 0}, "on_each_pair's_order": {"agree": 1, "disagree": 0}, "mean_difference": -0.0925, "mean_absolute_difference_as_percent_of_the_mean_size": 8.8, "mean_absolute_difference_in_changes_between_members_as_percent_of_their_mean_size": 0.7}, "one-shot HSE06 against r²SCAN+rVV10": {"on_each_member's_sign": {"agree": 2, "disagree": 0}, "on_each_pair's_order": {"agree": 1, "disagree": 0}, "mean_difference": -0.0535, "mean_absolute_difference_as_percent_of_the_mean_size": 5.1, "mean_absolute_difference_in_changes_between_members_as_percent_of_their_mean_size": 0.7}}}, {"quantity": "the mean surface energy of its two faces, against free O2 at 0 K, in J/m²", "methods_and_checks": ["Single points, in VASP unless another code is named, on r²SCAN+rVV10 structures that the learned potential PET-MAD searched, at 0 K with static nuclei. One-shot HSE06 is HSE06's energy and levels on r²SCAN+rVV10's orbitals, without self-consistency. It hasn't been checked against measurements. A search with twice the effort, from another seed, found a lower form, by over 0.02 J/m², in 3 of 34 films with an ending or moved ions that keep their phase. The largest gain was 0.09 J/m², or 8% of their mean surface energy. The records give the forms so found, but a film with no such start may have missed as much."], "members": [{"member": "1 × (O added as a peroxide) on each face", "r²SCAN+rVV10": 1.487, "r²SCAN": 1.292, "PBEsol": 1.165, "LDA": 1.263, "one-shot HSE06": 1.218}, {"member": "4 × (O added as a peroxide) on each face", "r²SCAN+rVV10": 2.252, "r²SCAN": 2.187, "PBEsol": 1.857, "LDA": 1.616, "one-shot HSE06": 2.276}], "agreement": {"margin": 0.02, "all methods": {"on_each_member's_sign": {"agree": 2, "disagree": 0}, "on_each_pair's_order": {"agree": 1, "disagree": 0}}, "r²SCAN against r²SCAN+rVV10": {"on_each_member's_sign": {"agree": 2, "disagree": 0}, "on_each_pair's_order": {"agree": 1, "disagree": 0}, "mean_difference": -0.13, "mean_absolute_difference_as_percent_of_the_mean_size": 7.0, "mean_absolute_difference_in_changes_between_members_as_percent_of_their_mean_size": 17.0}, "PBEsol against r²SCAN+rVV10": {"on_each_member's_sign": {"agree": 2, "disagree": 0}, "on_each_pair's_order": {"agree": 1, "disagree": 0}, "mean_difference": -0.358, "mean_absolute_difference_as_percent_of_the_mean_size": 19.2, "mean_absolute_difference_in_changes_between_members_as_percent_of_their_mean_size": 9.5}, "LDA against r²SCAN+rVV10": {"on_each_member's_sign": {"agree": 2, "disagree": 0}, "on_each_pair's_order": {"agree": 1, "disagree": 0}, "mean_difference": -0.43, "mean_absolute_difference_as_percent_of_the_mean_size": 23.0, "mean_absolute_difference_in_changes_between_members_as_percent_of_their_mean_size": 53.9}, "one-shot HSE06 against r²SCAN+rVV10": {"on_each_member's_sign": {"agree": 2, "disagree": 0}, "on_each_pair's_order": {"agree": 1, "disagree": 0}, "mean_difference": -0.123, "mean_absolute_difference_as_percent_of_the_mean_size": 7.8, "mean_absolute_difference_in_changes_between_members_as_percent_of_their_mean_size": 38.3}}}, {"quantity": "the film's energy over the compound's usual crystal, against free O2 at 0 K, in meV per cation", "methods_and_checks": ["Single points, in VASP unless another code is named, on r²SCAN+rVV10 structures that the learned potential PET-MAD searched, at 0 K with static nuclei. One-shot HSE06 is HSE06's energy and levels on r²SCAN+rVV10's orbitals, without self-consistency. It hasn't been checked against measurements. A search with twice the effort, from another seed, found a lower form, by over 0.02 J/m², in 3 of 34 films with an ending or moved ions that keep their phase. The largest gain was 0.09 J/m², or 8% of their mean surface energy. The records give the forms so found, but a film with no such start may have missed as much."], "members": [{"member": "1 × (O added as a peroxide) on each face", "r²SCAN+rVV10": 408.2, "r²SCAN": 354.6, "PBEsol": 319.8, "LDA": 346.7, "one-shot HSE06": 334.3}, {"member": "4 × (O added as a peroxide) on each face", "r²SCAN+rVV10": 617.9, "r²SCAN": 600.2, "PBEsol": 509.6, "LDA": 443.3, "one-shot HSE06": 624.7}], "agreement": {"margin": 3.0, "all methods": {"on_each_member's_sign": {"agree": 2, "disagree": 0}, "on_each_pair's_order": {"agree": 1, "disagree": 0}}, "r²SCAN against r²SCAN+rVV10": {"on_each_member's_sign": {"agree": 2, "disagree": 0}, "on_each_pair's_order": {"agree": 1, "disagree": 0}, "mean_difference": -35.6, "mean_absolute_difference_as_percent_of_the_mean_size": 6.9, "mean_absolute_difference_in_changes_between_members_as_percent_of_their_mean_size": 17.1}, "PBEsol against r²SCAN+rVV10": {"on_each_member's_sign": {"agree": 2, "disagree": 0}, "on_each_pair's_order": {"agree": 1, "disagree": 0}, "mean_difference": -98.3, "mean_absolute_difference_as_percent_of_the_mean_size": 19.2, "mean_absolute_difference_in_changes_between_members_as_percent_of_their_mean_size": 9.5}, "LDA against r²SCAN+rVV10": {"on_each_member's_sign": {"agree": 2, "disagree": 0}, "on_each_pair's_order": {"agree": 1, "disagree": 0}, "mean_difference": -118.0, "mean_absolute_difference_as_percent_of_the_mean_size": 23.0, "mean_absolute_difference_in_changes_between_members_as_percent_of_their_mean_size": 53.9}, "one-shot HSE06 against r²SCAN+rVV10": {"on_each_member's_sign": {"agree": 2, "disagree": 0}, "on_each_pair's_order": {"agree": 1, "disagree": 0}, "mean_difference": -33.5, "mean_absolute_difference_as_percent_of_the_mean_size": 7.9, "mean_absolute_difference_in_changes_between_members_as_percent_of_their_mean_size": 38.5}}}, {"quantity": "the energy of the change from the bare film, against free O2 at 0 K, in eV for each (O added as a peroxide)", "methods_and_checks": ["Single points, in VASP unless another code is named, on r²SCAN+rVV10 structures that the learned potential PET-MAD searched, at 0 K with static nuclei. One-shot HSE06 is HSE06's energy and levels on r²SCAN+rVV10's orbitals, without self-consistency. It hasn't been checked against measurements. A search with twice the effort, from another seed, found a lower form, by over 0.02 J/m², in 3 of 34 films with an ending or moved ions that keep their phase. The largest gain was 0.09 J/m², or 8% of their mean surface energy. The records give the forms so found, but a film with no such start may have missed as much."], "members": [{"member": "1 × (O added as a peroxide) on each face", "r²SCAN+rVV10": 0.161, "r²SCAN": 0.263, "PBEsol": 0.106, "LDA": -0.215, "one-shot HSE06": 0.373}, {"member": "4 × (O added as a peroxide) on each face", "r²SCAN+rVV10": 0.565, "r²SCAN": 0.68, "PBEsol": 0.501, "LDA": 0.188, "one-shot HSE06": 0.819}], "agreement": {"margin": 0.03, "all methods": {"on_each_member's_sign": {"agree": 1, "disagree": 1}, "on_each_pair's_order": {"agree": 1, "disagree": 0}}, "r²SCAN against r²SCAN+rVV10": {"on_each_member's_sign": {"agree": 2, "disagree": 0}, "on_each_pair's_order": {"agree": 1, "disagree": 0}, "mean_difference": 0.109, "mean_absolute_difference_as_percent_of_the_mean_size": 29.9, "mean_absolute_difference_in_changes_between_members_as_percent_of_their_mean_size": 3.2}, "PBEsol against r²SCAN+rVV10": {"on_each_member's_sign": {"agree": 2, "disagree": 0}, "on_each_pair's_order": {"agree": 1, "disagree": 0}, "mean_difference": -0.0595, "mean_absolute_difference_as_percent_of_the_mean_size": 16.4, "mean_absolute_difference_in_changes_between_members_as_percent_of_their_mean_size": 2.2}, "LDA against r²SCAN+rVV10": {"on_each_member's_sign": {"agree": 1, "disagree": 1}, "on_each_pair's_order": {"agree": 1, "disagree": 0}, "mean_difference": -0.376, "mean_absolute_difference_as_percent_of_the_mean_size": 103.7, "mean_absolute_difference_in_changes_between_members_as_percent_of_their_mean_size": 0.2}, "one-shot HSE06 against r²SCAN+rVV10": {"on_each_member's_sign": {"agree": 2, "disagree": 0}, "on_each_pair's_order": {"agree": 1, "disagree": 0}, "mean_difference": 0.233, "mean_absolute_difference_as_percent_of_the_mean_size": 64.2, "mean_absolute_difference_in_changes_between_members_as_percent_of_their_mean_size": 10.4}}}]}